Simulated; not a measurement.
{"formula": "InGa3O6", "space_group": "P-1", "property": "point defect", "of": {"defect": "O vacancy", "site": ["O", "2i", 0.2392, 0.3233, 0.4042]}, "method": {"name": "HSE06 supercell at one k-point, with the atoms held where r²SCAN left them after a search in PBEsol, and corrected for its size", "program": "VASP 6.6.1, with our DFT code for the band gap and the permittivities, and pydefect 0.10.1 for the correction", "known_error": "Seven anion vacancies' levels were 0.5 eV from measured ones on average."}, "notes": ["Charges from +2 to 0 were calculated, in a supercell of 80 atoms whose images lie 9.7 Å apart. There, at one mean-value k-point, away from Γ, VASP relaxed ten defect structures with PBEsol, and then, with r²SCAN, the best at each charge that the defect held. A relaxation stops, often at its first step in the second functional, once it is predicted to gain under 4 meV more in the first or 8 meV in the second, and that gain is counted. One that runs out of steps may have up to 50 meV left. The size correction (after Kumagai and Oba) uses a static permittivity of 9.4 to 12.1 by axis. Of three sites it is on the one that is lowest at a charge of +2, by 0.25 and 0.39 eV in PBEsol. Its other charges were started only there, and on another site its levels may differ. Of the six sites that O has, only three were calculated.", "Only the nearest neighbours are listed, so longer bonds may be left out.", "The remaining notes are on the crystal's structure and ground state.", "The gap in r²SCAN is typically 20 to 30% too narrow, by our tests."], "caution": "Some of these results are doubtful; see the notes after them.", "structure": {"cell": {"a": 6.289, "b": 6.498, "c": 6.677, "alpha": 72, "beta": 61.95, "gamma": 75.79}, "sites": [["In", "2i", 0.0768, 0.3118, 0.195], ["Ga", "2i", 0.1081, 0.1729, 0.7089], ["Ga", "2i", 0.4052, 0.8117, 0.2941], ["Ga", "2i", 0.4222, 0.6883, 0.8169], ["O", "2i", 0.0628, 0.6664, 0.0614], ["O", "2i", 0.1295, 0.9665, 0.2635], ["O", "2i", 0.2392, 0.3233, 0.4042], ["O", "2i", 0.3013, 0.6778, 0.6035], ["O", "2i", 0.3683, 0.0101, 0.7688], ["O", "2i", 0.4555, 0.3527, 0.9321]], "relaxed_in": "r²SCAN", "starting_structure": "an ordered model of a disordered alloy, made by putting other elements into a structure from the Materials Project or the Crystallography Open Database and relaxing it with the learned potential PET-OMat"}, "values": {"host_band_gap_eV": 3.76, "stable_charges": [2, 0], "further_charges_may_be_stable": true, "transition_levels": [{"charges": "+2/0", "above_valence_band_eV": 2.67, "below_conduction_band_eV": 1.09}]}, "ground_state": {"method": "r²SCAN", "program": "our DFT code", "energy_above_hull_meV_per_atom": 12, "magnetic_order": "none"}, "notes_on_the_results": {"notes": ["VASP then ran HSE06 on three of the defect's structures and on the perfect cell, with the atoms held. Those are the states that were stable in r²SCAN or might become so, and the hybrid hasn't tested any other charge. The valence-band top is the perfect cell's highest level, moved by r²SCAN's step from its k-point to the true top, and the gap of 3.8 eV is HSE06's by our DFT code.", "As the Fermi level rises through the gap, the defect's charge goes from +2 to 0. (+2/0) lies 2.67 eV above the valence-band top and 1.09 eV below the conduction-band bottom. It takes more than one electron at once (negative U), and there the charge +1 lies 0.28 eV higher. No negative state was found to be stable in the gap.", "Counting from the valence-band top, the study from r²SCAN's energies, in the same gap, has (+2/0) at 2.60 eV.", "At a charge of +2, one Ga atom nearby moves 1.1 Å away from the site, and then has 3 O at 1.83 Å. At a charge of 0, its 2 nearest Ga (at first 1.83 to 1.94 Å away) move by up to 0.2 Å outwards and 0.2 Å inwards, and its nearest In (at first 2.11 Å away) moves about 0.25 Å inwards.", "No run was made at a negative charge, since the search stops where PBEsol shows no level of the defect's own for more electrons, so such a state isn't ruled out.", "HSE06 often makes so wide a gap too narrow, by a few tenths of an eV or, in the widest, by over 2 eV, so levels may lie further from one edge or both than is given, and one just inside the true gap may be missed."]}, "run_times": {"this_property": ["Our DFT code, r²SCAN single point (20 atoms, 48 k-points): 10 s on 4 vCPUs (AMD EPYC).", "Our DFT code, HSE06 single point with band energies (20 atoms, 48 k-points, bands at 3 k-points): 2.9 min on 16 vCPUs (AMD EPYC).", "Our DFT code, r²SCAN single point with band energies (20 atoms, 100 k-points, bands at 4 k-points): 9 s on 16 vCPUs (AMD EPYC).", "Our DFT code, r²SCAN DFPT Γ-point phonons, permittivity and Born charges with their ground state (20 atoms, 80 k-points, 80-point k-mesh for the density and further k-points of its own for the field's response): 2.5 min on 16 vCPUs (AMD EPYC).", "pydefect, finite-size charge corrections, 10 runs: 2 s each on 4 vCPUs, summing to 20 s.", "Its runs, timed or not, include those on the perfect crystal, and the semilocal search for the defect's structures."]}}